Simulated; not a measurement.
{"formula": "YCoIr2Ga4", "space_group": "R-3m", "property": "electric field gradients and quadrupole couplings", "method": {"name": "r²SCAN", "program": "dft", "known_error": "These runs use the DFT code's usual PAW data, as the ground state did."}, "notes": ["The gradients are for atoms at rest. Vzz is the tensor's principal value of largest size. A coupling is the size of eQVzz/h, for the isotope's tabulated quadrupole moment Q (Stone, IAEA, INDC(NDS)-0833, 2021). A site's number counts its element's sites in the structure's order.", "Spin–orbit coupling is left out, which can move the gradients at and beside Ir. In our tests it moved some heavy elements' by next to nothing, and Bi's in Bi₂Se₃ by over half.", "The gradients are those of the magnetic state, whose order, uneven filling of the orbitals or slight distortion can give a site a gradient or an asymmetry that the structure's symmetry forbids. Where it makes a site's atoms differ, the largest is given. An NQR line leaves out the hyperfine field of that order, which would split it.", "The remaining notes are on the crystal's structure and ground state.", "r²SCAN puts the magnetic metals Cr, Fe and Co too low in energy beside many of their compounds, so one that has been made can seem unstable, most of all where that element is among its competing phases.", "r²SCAN can give a metal moments that are too large, or that the real one lacks, and can choose the wrong order."], "caution": "Some of these results are doubtful; see the notes after them.", "values": {"sites": {"Y": {"Vzz_1e21_V_per_m2": 0.76, "asymmetry": 0.24}, "Co": {"Vzz_1e21_V_per_m2": -0.44, "asymmetry": 0.36, "isotope": "59Co", "quadrupole_coupling_size_MHz": 4.48, "highest_NQR_line_MHz": 0.947}, "Ir": {"Vzz_1e21_V_per_m2": -1.5, "asymmetry": 0.52, "Vzz_axis": "at 56° to its shortest bond (to Ga)", "isotope": "191Ir", "quadrupole_coupling_size_MHz": 29.7, "highest_NQR_line_MHz": 15.5}, "Ga1": {"Vzz_1e21_V_per_m2": 1.81, "asymmetry": 0.23, "isotope": "69Ga", "quadrupole_coupling_size_MHz": 7.47, "highest_NQR_line_MHz": 3.77}, "Ga2": {"Vzz_1e21_V_per_m2": 3.47, "asymmetry": 0.1, "isotope": "69Ga", "quadrupole_coupling_size_MHz": 14.4, "highest_NQR_line_MHz": 7.2}}}, "structure": {"cell": {"a": 4.178, "c": 25.382}, "sites": [["Y", "3a", 0, 0, 0], ["Co", "3b", 0, 0, 0.5], ["Ir", "6c", 0, 0, 0.2361], ["Ga", "6c", 0, 0, 0.134], ["Ga", "6c", 0, 0, 0.4016]], "relaxed_in": "r²SCAN", "starting_structure": "a calculated one from the Alexandria database"}, "ground_state": {"method": "r²SCAN", "program": "dft", "energy_above_hull_meV_per_atom": 101, "magnetic_order": "antiferromagnetic"}, "notes_on_the_results": {"notes": ["At Ir, a coarser mesh of k-points changes the gradient by 16%.", "By Löwdin's projections in the DFT code, Ir's d orbitals hold 8.14 electrons, and dxy + dx²−y² − (dxz + dyz)/2 − dz² is −0.02, with z along the axis of Vzz. These counts move charge from anions to cations, so they compare only between sites with like neighbours, and to about 0.03 electron. A positive imbalance makes Vzz more positive, but uneven p orbitals, which aren't counted, often outweigh it.", "The gradient at Ir is less sure than the known error says.", "At Y, Co, Ga1 and Ga2, a coarser mesh of k-points may change the gradient by up to a quarter, or by 0.04 × 10²¹ V/m² where it is small.", "The remaining notes are on the crystal's structure and ground state.", "A non-collinear magnetic order, of which none was calculated, is likely to be lower.", "In its magnetic order, a distortion shifts atoms by up to 0.02 Å, which is averaged out in the structure that is given."]}, "run_times": {"this_property": ["r²SCAN single point with electric field gradients (32 atoms, 180 k-points, spin-polarised): 1.8 min on 16 vCPUs (Intel Xeon).", "r²SCAN single point with electric field gradients on a coarser k-mesh as a check (32 atoms, 120 k-points, spin-polarised): 3.0 min on 16 vCPUs (Intel Xeon).", "r²SCAN single point (32 atoms, 200 k-points, spin-polarised): 3.3 min on 16 vCPUs (AMD EPYC).", "Together these used 2.1 vCPU-hours."]}}